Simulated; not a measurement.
{"property": "hyperfine couplings of a paramagnetic defect, as ESR and ENDOR would see them", "host": "monoclinic HfO₂", "formula": "HfO2", "defect": "C on a site of O next to Mg on a site of Hf", "symbol": "C_O–Mg_Hf", "charge": 0, "spin_S": "1", "lies_on": "site 2 of O's 2 kinds (3 Hf at a mean 2.08 Å in the crystal)", "method": "Every coupling is calculated by DFT, and not measured, in the plane-wave PAW program VASP 6.6.1 (a patched build), with the tensors as in Szász, Hornos, Marsman and Gali (Phys. Rev. B 88, 075202). Each is under its method's name: the screened hybrid HSE06; DD-PBE0, an unscreened hybrid with a share of 1/ε∞ = 0.22 of exact exchange (with ε∞ from r²SCAN in our DFT code); the meta-GGA r²SCAN; or the GGA PBEsol. With less exact exchange a trapped carrier tends to spread further. The cell has 144 sites, on r²SCAN's lattice from our DFT code, with the Γ point alone, a cutoff of 405 eV and the PAW files C, Hf_sv, Mg_pv and O. The starting structure and the spin came from an earlier search over sites, shapes and spins, in r²SCAN and HSE06 in our DFT code. HSE06 relaxed it at that spin, aiming at forces under 0.05 eV/Å. Each method was then made self-consistent at that one structure and spin, from HSE06's orbitals. The contact term includes VASP's perturbative term for the core's polarisation at C and O, which VASP finds with a GGA's potential in every method. It leaves out the frozen core's polarisation at Hf and Mg. No quadrupole coupling is given for Hf, as the field gradient there depends too much on the PAW file or on spin–orbit coupling. The calculation is scalar-relativistic, with no spin–orbit coupling, and so has no g shift and no orbital term. It has no vibrations either. Nuclear spins, moments and abundances are from EasySpin's table, after Stone (IAEA INDC(NDS)-0658 and 0650).", "lab_check": "For nuclei other than transition-metal guests' own, the method passed its check against 73 measured couplings of 45 centres: HSE06's median error in a coupling's size was 7%, with 65 within 30%. DD-PBE0's was 7%, r²SCAN's 10% and PBEsol's 19%. HSE06's median error in 16 measured quadrupole couplings' sizes was 8%, and 58 of 71 centres had the point group of their source's model. Signs weren't checked, and many of the measured values were read from abstracts or from others' tables. Another 8 measured centres have no finished calculation.", "known_error": "In tests in HSE06 on a few centres, the largest coupling of the atom with the most spin changed by up to 7% in a cell twice as large (5 centres, in SiC, AlN, Si₃N₄ and HfO₂), by up to 3% with a higher cutoff and finer grids (9 centres), and by under 1% when relaxed further (10). In the first two of those tests, weaker couplings changed by up to 11% and 6%. All of those were at the Γ point. For five more centres in smaller cells of InGaZnO₄, In₂O₃ and ZnO, three of them at a mean-value point, the higher cutoff and finer grids changed none by over 4%. In narrower gaps the spin reaches further, and the errors are larger: for Se⁺ in Si, in PBEsol, 512 sites on a mesh changed the nearest Si's coupling by about 20%, and a weaker one by over a factor of two. Each PAW file was tested on a few small radicals or free ions, against all-electron X2C in PySCF in the same functional, with the coupling's operator by our own code. Each isotope below has VASP's error in a for the worst test with s-like spin, and for the worst with pure p or d spin, whose a comes from polarisation alone, where there was such a test. Those errors are percentages of the all-electron HSE06 value, and a positive one lies on the side away from zero. With p or d spin, much of r²SCAN's and PBEsol's difference from HSE06 in a is this error in the core's treatment, so b and the atoms' spins compare the functionals more fairly. The field gradients weren't tested in that way. Quadrupole couplings of B, Zn, Ga, Ge and In may be somewhat off. Searching 61 defects again, with three times the random moves, found a lower state at 7 of their 183 stable charges (4%).", "definitions": "Couplings are for H = S·A·I, with the state's whole spin S, and include the sign of the isotope's magnetic moment. The isotropic part a is the contact term. The axial part b is half of the dipolar principal value of largest size, so an axial tensor has a + 2b along its axis and a − b across it. At g = 2, 28.0 MHz splits a line by 1 mT. Vzz is the electric field gradient's principal value of largest size, and η is |Vxx − Vyy|/|Vzz|. In the methods other than HSE06, b and Vzz are from the principal values whose axes lie nearest to HSE06's. An atom's spin is the net spin, in electrons, of all the space that is nearer to it than to any other atom, so a vacancy's is shared among its neighbours. The parts by angular momentum are those within its PAW sphere, which misses much of a diffuse orbital and can take in some of a neighbour's. Places are in Å from the defect's middle. They and the axes are in the Cartesian frame of the primitive cell below. A small v is a vacancy.", "notes": ["Another state, with S = 0, was relaxed too, and in HSE06 lies 0.08 eV above this one, which is too close to tell which is the ground state."], "structure_in_HSE06": {"in_words": "One C lies between the sites, with 1 O at 1.33 Å, 3 Hf at 2.34 to 2.74 Å and 1 Mg at 2.36 Å. One Mg lies 0.31 Å from a 7-fold site of Hf, with 6 O at 1.99 to 2.31 Å and 1 C at 2.36 Å. A 3-fold site of O is empty, 1.09 Å from the C and 2.33 Å from the Mg. Those two atoms are 2.36 Å apart.", "atoms_as_element_x_y_z_spin": ["C 0.53 -0.77 0.15 1.24", "Mg -0.69 0.85 -1.05 0.03", "O 0.59 -0.88 -1.17 0.28", "O -1.30 2.11 -2.47 0.00", "O 1.13 1.71 -0.64 0.02", "O -1.72 2.17 0.21 0.00", "Hf 1.93 1.03 1.11 0.09", "Hf -1.07 -1.65 1.61 0.08", "O -2.14 -0.55 0.06 0.04", "O -1.66 -0.51 -2.66 0.01", "O -0.16 -0.76 3.28 0.00", "O 3.10 -0.55 -0.05 0.04", "O 0.64 2.36 1.94 0.01", "O 0.64 -2.79 1.98 0.04", "Hf 2.41 -2.06 -1.37 0.04", "O 2.55 -0.47 2.54 0.01", "O 1.16 -3.55 -0.71 0.01"]}, "spin_on_all_atoms_by_element": {"HSE06": {"C": 1.24, "Hf": 0.22, "Mg": 0.03, "O": 0.52}, "DD-PBE0": {"C": 1.23, "Hf": 0.22, "Mg": 0.03, "O": 0.52}, "r²SCAN": {"C": 1.23, "Hf": 0.23, "Mg": 0.02, "O": 0.53}, "PBEsol": {"C": 1.13, "Hf": 0.26, "Mg": 0.03, "O": 0.58}}, "isotopes": {"¹³C": {"I": "1/2", "γ/2π_MHz/T": 10.708, "natural_abundance_percent": 1.07, "tests_on_radicals": {"with s-like spin": {"all_electron_a_in_HSE06_MHz": 288, "VASP's_error_percent": {"HSE06": 1, "r²SCAN": 9, "PBEsol": 5}}, "with pure p spin": {"all_electron_a_in_HSE06_MHz": 83.2, "VASP's_error_percent": {"HSE06": 5, "r²SCAN": 40, "PBEsol": 19}}, "VASP's_error_in_b_in_HSE06_percent": 3}}, "²⁵Mg": {"I": "5/2", "γ/2π_MHz/T": -2.608, "Q_barn": 0.199, "natural_abundance_percent": 10.0, "tests_on_radicals": {"with s-like spin": {"all_electron_a_in_HSE06_MHz": -177, "VASP's_error_percent": {"HSE06": 0, "r²SCAN": -6, "PBEsol": 0}}, "VASP's_error_in_b_in_HSE06_percent": 1}}, "¹⁷⁷Hf": {"I": "7/2", "γ/2π_MHz/T": 1.728, "Q_barn": 3.37, "natural_abundance_percent": 18.6, "tests_on_radicals": {"with pure d spin": "none", "with s-like spin": {"all_electron_a_in_HSE06_MHz": 511, "VASP's_error_percent": {"HSE06": 10, "r²SCAN": 10, "PBEsol": 12}}, "VASP's_error_in_b_in_HSE06_percent": -7}}, "¹⁷O": {"I": "5/2", "γ/2π_MHz/T": -5.774, "Q_barn": -0.0256, "natural_abundance_percent": 0.038, "tests_on_radicals": {"with s-like spin": {"all_electron_a_in_HSE06_MHz": -275, "VASP's_error_percent": {"HSE06": 3, "r²SCAN": 15, "PBEsol": 6}}, "with pure p spin": {"all_electron_a_in_HSE06_MHz": -58.8, "VASP's_error_percent": {"HSE06": 5, "r²SCAN": 69, "PBEsol": 19}}, "VASP's_error_in_b_in_HSE06_percent": 2}}}, "about_the_shells": "No symmetry was imposed on the runs. The approximate point group has those of the crystal's operations that keep the nearby atoms within 0.07 Å (0.2 Å in a flexible network, if its bonds match), and the main spins and their couplings within 15%, in HSE06 or on a mesh if one was run. Spins and tensors are averaged over it, since the supercell and its k-point often have less symmetry than the defect. Where they split like nuclei by more than that, the group found is too low. A shell is the nuclei of one element that lie about as far from the defect's middle and whose principal values match within about 5% of the largest, by symmetry or by chance. Its values are their mean, and its place, neighbours and axis are those of one of them. Only the defect's own atoms, those with the most spin and the most strongly coupled are given, and none that lies nearly as close to the defect's image in the next cell. The values are for one frozen structure, whose spin can be gathered on fewer atoms than ESR finds. A real centre that hops or tunnels between like distortions shows their average, and one on another of the host's sites may differ.", "approximate_point_group": "C1", "shells": [{"nucleus": "¹³C", "count": 1, "role": "the defect's own and the one with the most spin in HSE06", "place_Å": "0.53 -0.77 0.15", "neighbours": "1 O at 1.33 Å, 3 Hf at 2.34 to 2.74 Å and 1 Mg at 2.36 Å", "spin_on_each_atom": {"HSE06": 1.236, "DD-PBE0": 1.229, "r²SCAN": 1.225, "PBEsol": 1.134}, "spin_in_its_sphere_in_HSE06": {"s": 0.036, "p": 0.627}, "isotropic_a_MHz": {"HSE06": 52.0, "DD-PBE0": 50.5, "r²SCAN": 105, "PBEsol": 43.4}, "core's_part_of_a_in_HSE06_MHz": -69.0, "axial_b_MHz": {"HSE06": -31.7, "DD-PBE0": -31.5, "r²SCAN": -33.0, "PBEsol": -28.2}, "principal_values_in_HSE06_MHz": [89.9, 77.5, -11.4], "axis_of_b_in_HSE06": "-0.09 0.17 0.98"}, {"nucleus": "²⁵Mg", "count": 1, "role": "the defect's own", "place_Å": "-0.70 0.85 -1.05", "from_the_nearest_atom_with_the_most_spin_Å": 2.36, "neighbours": "6 O at 1.99 to 2.31 Å and 1 C at 2.36 Å", "spin_on_each_atom": {"HSE06": 0.025, "DD-PBE0": 0.025, "r²SCAN": 0.024, "PBEsol": 0.027}, "spin_in_its_sphere_in_HSE06": {"s": -0.001, "p": 0.002, "d": 0.003}, "isotropic_a_MHz": {"HSE06": 0.86, "DD-PBE0": 0.83, "r²SCAN": 0.81, "PBEsol": 0.33}, "axial_b_MHz": {"HSE06": -0.36, "DD-PBE0": -0.36, "r²SCAN": -0.35, "PBEsol": -0.33}, "principal_values_in_HSE06_MHz": [1.36, 1.08, 0.14], "axis_of_b_in_HSE06": "0.24 -0.40 0.88", "quadrupole_coupling_eQVzz/h_MHz": {"HSE06": 4.04, "DD-PBE0": 4.01, "r²SCAN": 3.97, "PBEsol": 3.75}, "η_in_HSE06": 0.91}, {"nucleus": "¹⁷⁷Hf", "count": 1, "place_Å": "-1.07 -1.65 1.61", "from_the_nearest_atom_with_the_most_spin_Å": 2.34, "neighbours": "6 O at 2.09 to 2.18 Å and 1 C at 2.34 Å", "spin_on_each_atom": {"HSE06": 0.082, "DD-PBE0": 0.082, "r²SCAN": 0.08, "PBEsol": 0.089}, "spin_in_its_sphere_in_HSE06": {"s": 0.003, "p": 0.006, "d": 0.059}, "isotropic_a_MHz": {"HSE06": 52.2, "DD-PBE0": 52.2, "r²SCAN": 46.3, "PBEsol": 49.6}, "axial_b_MHz": {"HSE06": 5.03, "DD-PBE0": 5.06, "r²SCAN": 4.66, "PBEsol": 5.01}, "principal_values_in_HSE06_MHz": [62.3, 47.9, 46.5], "axis_of_b_in_HSE06": "-0.65 -0.24 0.72"}, {"nucleus": "¹⁷⁷Hf", "count": 1, "place_Å": "1.93 1.03 1.11", "from_the_nearest_atom_with_the_most_spin_Å": 2.47, "neighbours": "6 O at 2.03 to 2.28 Å and 1 C at 2.47 Å", "spin_on_each_atom": {"HSE06": 0.086, "DD-PBE0": 0.086, "r²SCAN": 0.084, "PBEsol": 0.092}, "spin_in_its_sphere_in_HSE06": {"s": 0.003, "p": 0.005, "d": 0.059}, "isotropic_a_MHz": {"HSE06": 49.3, "DD-PBE0": 49.2, "r²SCAN": 45.0, "PBEsol": 47.9}, "axial_b_MHz": {"HSE06": 4.76, "DD-PBE0": 4.79, "r²SCAN": 4.38, "PBEsol": 4.71}, "principal_values_in_HSE06_MHz": [58.8, 44.6, 44.4], "axis_of_b_in_HSE06": "0.65 0.70 0.29"}, {"nucleus": "¹⁷O", "count": 1, "place_Å": "0.59 -0.88 -1.17", "from_the_nearest_atom_with_the_most_spin_Å": 1.33, "neighbours": "1 C at 1.33 Å, 1 Mg at 2.15 Å and 2 Hf at 2.18 to 2.73 Å", "spin_on_each_atom": {"HSE06": 0.284, "DD-PBE0": 0.285, "r²SCAN": 0.279, "PBEsol": 0.29}, "spin_in_its_sphere_in_HSE06": {"s": 0.005, "p": 0.209}, "isotropic_a_MHz": {"HSE06": -14.3, "DD-PBE0": -13.2, "r²SCAN": -25.1, "PBEsol": -4.56}, "core's_part_of_a_in_HSE06_MHz": 19.6, "axial_b_MHz": {"HSE06": 12.5, "DD-PBE0": 12.4, "r²SCAN": 11.9, "PBEsol": 12.0}, "principal_values_in_HSE06_MHz": [-31.8, -21.7, 10.6], "axis_of_b_in_HSE06": "-0.18 0.21 0.96", "quadrupole_coupling_eQVzz/h_MHz": {"HSE06": -6.02, "DD-PBE0": -5.99, "r²SCAN": -6.04, "PBEsol": -5.4}, "η_in_HSE06": 0.39}, {"nucleus": "¹⁷O", "count": 1, "place_Å": "3.10 -0.55 -0.05", "from_the_nearest_atom_with_the_most_spin_Å": 2.59, "neighbours": "4 Hf at 2.10 to 2.28 Å", "spin_on_each_atom": {"HSE06": 0.045, "DD-PBE0": 0.045, "r²SCAN": 0.045, "PBEsol": 0.05}, "spin_in_its_sphere_in_HSE06": {"s": 0.003, "p": 0.026}, "isotropic_a_MHz": {"HSE06": -13.4, "DD-PBE0": -13.3, "r²SCAN": -14.8, "PBEsol": -12.2}, "core's_part_of_a_in_HSE06_MHz": 2.07, "axial_b_MHz": {"HSE06": -3.08, "DD-PBE0": -3.1, "r²SCAN": -3.27, "PBEsol": -3.22}, "principal_values_in_HSE06_MHz": [-19.6, -10.4, -10.3], "axis_of_b_in_HSE06": "0.92 0.28 -0.27", "quadrupole_coupling_eQVzz/h_MHz": {"HSE06": -0.96, "DD-PBE0": -0.96, "r²SCAN": -0.93, "PBEsol": -0.91}, "η_in_HSE06": 0.31}, {"nucleus": "¹⁷O", "count": 1, "place_Å": "-2.14 -0.55 0.06", "from_the_nearest_atom_with_the_most_spin_Å": 2.68, "neighbours": "3 Hf at 2.13 to 2.18 Å and 1 Mg at 2.29 Å", "spin_on_each_atom": {"HSE06": 0.042, "DD-PBE0": 0.042, "r²SCAN": 0.043, "PBEsol": 0.046}, "spin_in_its_sphere_in_HSE06": {"s": 0.003, "p": 0.026}, "isotropic_a_MHz": {"HSE06": -11.3, "DD-PBE0": -11.2, "r²SCAN": -12.6, "PBEsol": -10.4}, "core's_part_of_a_in_HSE06_MHz": 2.09, "axial_b_MHz": {"HSE06": -2.7, "DD-PBE0": -2.71, "r²SCAN": -2.85, "PBEsol": -2.72}, "principal_values_in_HSE06_MHz": [-16.7, -8.89, -8.35], "axis_of_b_in_HSE06": "0.99 0.12 0.03", "quadrupole_coupling_eQVzz/h_MHz": {"HSE06": 0.97, "DD-PBE0": 0.96, "r²SCAN": 0.9, "PBEsol": 0.85}, "η_in_HSE06": 0.87}, {"nucleus": "¹⁷O", "count": 1, "place_Å": "0.64 -2.79 1.98", "from_the_nearest_atom_with_the_most_spin_Å": 2.73, "neighbours": "3 Hf at 2.02 to 2.11 Å", "spin_on_each_atom": {"HSE06": 0.042, "DD-PBE0": 0.042, "r²SCAN": 0.044, "PBEsol": 0.048}, "spin_in_its_sphere_in_HSE06": {"s": 0.002, "p": 0.028}, "isotropic_a_MHz": {"HSE06": -8.58, "DD-PBE0": -8.47, "r²SCAN": -9.66, "PBEsol": -7.52}, "core's_part_of_a_in_HSE06_MHz": 2.31, "axial_b_MHz": {"HSE06": -3.11, "DD-PBE0": -3.14, "r²SCAN": -3.35, "PBEsol": -3.37}, "principal_values_in_HSE06_MHz": [-14.8, -5.53, -5.42], "axis_of_b_in_HSE06": "-0.25 -0.65 0.72", "quadrupole_coupling_eQVzz/h_MHz": {"HSE06": -0.83, "DD-PBE0": -0.79, "r²SCAN": -0.68, "PBEsol": -0.6}, "η_in_HSE06": 0.93}], "zero_field_splitting": {"about": "It's for H = D(Sz² − S(S+1)/3) + E(Sx² − Sy²), and has only the electrons' magnetic dipole interaction, in one spin-polarised determinant. That leaves out spin–orbit coupling, which matters beside heavier atoms, or where two spins share one atom or a diatomic. It isn't corrected for spin contamination, which can change it by tens of per cent. A D or an E under about 150 MHz can be wholly the supercell's, and where E is near D/3, D's sign means little. Unless symmetry makes it zero, a small E beside a large D is rough, and is given only as a bound. It missed its check against 8 measured centres in diamond, SiC and h-BN: HSE06's median error in D's size was 42%, with 6 too large, and PBEsol's was 23%.", "D_MHz": {"HSE06": 17266, "DD-PBE0": 17039, "r²SCAN": 18067, "PBEsol": 13982}, "size_of_E_MHz": {"HSE06": "under 280", "DD-PBE0": "under 280", "r²SCAN": "under 290", "PBEsol": "under 230"}, "axis_in_HSE06": "-0.09 0.15 0.98"}, "agreement_between_methods": {"about": "Each is against HSE06. The overlap is 1 − Σ|s − s′|/Σ(|s| + |s′|) over all atoms, and is 1 where their spins are the same. The counts and the mean are over the shells above that have a principal value of 5 MHz or more in HSE06, and the mean is of the changes' sizes, in the principal value whose axis lies nearest to that of HSE06's largest. DD-PBE0 has nearly HSE06's share of exact exchange in this host, so their agreement is little test.", "DD-PBE0": {"overlap_of_the_atoms'_spins": 1.0, "shells_with_the_same_sign_of_a": "7 of 7", "same_strongest_shell": true, "mean_change_in_the_largest_principal_value_percent": 1}, "r²SCAN": {"overlap_of_the_atoms'_spins": 0.99, "shells_with_the_same_sign_of_a": "7 of 7", "same_strongest_shell": true, "mean_change_in_the_largest_principal_value_percent": 20}, "PBEsol": {"overlap_of_the_atoms'_spins": 0.95, "shells_with_the_same_sign_of_a": "7 of 7", "same_strongest_shell": true, "mean_change_in_the_largest_principal_value_percent": 9}}, "host_crystal": {"space_group": "P2_1/c", "primitive_cell_Å": ["5.1136 0.0000 -0.0068", "0.0000 5.1816 0.0000", "-0.8647 0.0000 5.2237"], "supercell_matrix": [[-1, 2, -1], [1, 2, 1], [2, -1, -1]], "nearest_image_Å": 12.4}, "run_times": ["a rough start in PBEsol or PBEsol+U, an HSE06 relaxation, and the couplings in HSE06 and then in the three other methods, in VASP (144 atoms): 10,052 s on 16 vCPUs (AMD EPYC).", "a rough start in PBEsol or PBEsol+U and an HSE06 relaxation of the other state, in VASP (144 atoms): 23,340 s on 16 vCPUs (Intel Xeon)."]}